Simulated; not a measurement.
{"formula": "ScRh2B3", "space_group": "Cmcm", "property": "optical response and colour of a metal", "method": {"name": "r²SCAN", "program": "dft", "known_error": "In our tests on 21 metals, its reflectance near 633 nm missed the measured one by 4 percentage points in the median, but by 19 to 28 in copper, TiN and AuAl₂, and in an earlier test by 38 in VN."}, "notes": ["The spectrum is that of independent particles, without local fields or spin–orbit coupling. The free electrons' damping isn't calculated, but taken as 0.1 eV. The transitions between bands are smeared by 0.1 eV, and their lifetimes, which would smooth peaks and dips, are left out.", "A reflectance is a flat surface's at normal incidence, and the colour is that of its mirror reflection in daylight. They and ε are means over polarisations. The film is free-standing and has that mean ε, and the sunlight is AM1.5G. The sphere is far smaller than the wavelength, and a value for a range is a mean over photon energy. The dip is the lowest clear local minimum from 390 to 750 nm, and its place is only rough.", "The lowest plasmon is taken as the first energy at which ε₁ rises through zero with an ε₂ under 2, or under 5 if that zero is sharp. The strongest peak of energy loss can lie far higher. Over 8 eV ε₁ often grazes zero, so the plasmon can be many eV wide, and another zero could have counted. Its energy hasn't been tested against measurement."], "structure": {"cell": {"a": 3.122, "b": 15.561, "c": 5.277}, "sites": [["Sc", "4c", 0, 0.3686, 0.25], ["Rh", "4a", 0, 0, 0], ["Rh", "4c", 0, 0.1506, 0.25], ["B", "4c", 0, 0.5565, 0.25], ["B", "8f", 0, 0.2441, 0.5824]], "relaxed_in": "r²SCAN", "starting_structure": "a guess, made by putting other elements into another crystal's structure, and relaxing or resizing it with learned potentials"}, "values": {"unscreened_plasma_energy_of_free_electrons_eV": 3.56, "least_unscreened_plasma_energy_over_polarisations_eV": 1.74, "polarisation_of_plasmon_and_onset": "along a", "lowest_plasmon_eV": 21.12, "interband_onset_eV": null, "reflectance_percent": {"450 nm": 45, "550 nm": 49, "633 nm": 52, "650 nm": 52}, "permittivity_at_633_nm": {"ε1": 8.1, "ε2": 22}, "dip_in_reflectance": {"wavelength_nm": 450, "reflectance_percent": 45}, "interband_ε2": {"0.5 eV": 38, "0.75 eV": 32, "1 eV": 23, "1.25 eV": 19, "1.5 eV": 19, "2 eV": 21, "3 eV": 17, "5 eV": 9.5}, "colour_CIELAB": {"L*": 76, "a*": 0, "b*": 4, "C*": 4}, "sunlight_absorbed_by_an_opaque_piece_percent": 46, "daylight_through_a_10_nm_film_percent": 22, "width_of_hyperbolic_range_eV": 0.0, "absorption_of_a_small_sphere_in_water_um2_per_um3": {"400 to 700 nm": 13, "700 to 1350 nm": 4.9}, "mean_interband_ε2_from_800_to_2500_nm": 25}, "ground_state": {"method": "r²SCAN", "program": "dft", "energy_above_hull_meV_per_atom": 15, "magnetic_order": "none"}, "notes_on_the_results": {"notes": ["The free electrons' plasma energy is 3.56 eV (5.1 along a, 1.7 along b and 3.0 along c). The plasmon is given for light polarised along a, where the crystal conducts best. That polarisation's ε₁ first rises through zero at 2.07 eV, but with an ε₂ of 10 that is too damped to count as a plasmon. The lowest zero that is sharp, or has little loss, is the plasmon at 21.12 eV.", "For light polarised along a, the ε₂ of the transitions between bands is already over 1 at 0.3 eV, the lowest energy that is looked at, so no onset is given. A clear window, in which it stays under 1 just above the plasmon, is looked for only where the plasmon lies under 5 eV.", "At 633 nm, by axis, ε is −1.1 + 12i along a, 20 + 27i along b and 5.5 + 26i along c. Depending on the polarisation, it reflects 47% along a, 54% along b and 55% along c, a contrast of 8 points.", "The absorption of a small sphere of it in water has no strong, clear peak between 0.5 and 5 eV, but rises to 47 μm² per μm³ by 5 eV. The sphere's plasmon needs ε₁ near −3.5 and a small ε₂.", "From 4.82 eV to 8 eV, the highest that is looked at, ε₁ is negative for one polarisation and positive for another, and that is the widest of several such stretches. But to count as hyperbolic it has to be larger in size than ε₂ in both, and no such range is 0.05 eV wide. Within that stretch it comes nearest at 5.35 eV, where ε is −2.5 + 11i along a, 0.16 + 8.6i along b and 1.8 + 8.0i along c."]}, "run_times": {"this_property": ["r²SCAN single point with independent-particle optics (12 atoms, 450 k-points, 225-point k-mesh for the optics, 129 bands, k·p interpolation between the k-points): 99 s on 4 vCPUs (AMD EPYC)."]}}